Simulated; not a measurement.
{"formula": "ZnCN2", "space_group": "I-42d", "property": "point defect", "of": {"defect": "Zn vacancy"}, "method": {"name": "r²SCAN supercell at one k-point, searched from several starting structures in PBEsol, corrected for its size, and set against HSE06's band edges", "program": "VASP 6.6.1, with our DFT code for the band edges and the permittivity, and pydefect 0.10.1 for the correction", "known_error": "This sort of defect wasn't checked systematically, but donors' levels deeper than 0.1 eV were 0.4 eV from measured ones on average, and anion vacancies' 0.6 eV; formation energies were 0.5 eV off for Schottky and Frenkel pairs, nearly all in halides, and a like calculation of neutral oxygen vacancies was 0.8 eV off."}, "notes": ["Charges from +4 to −2 were calculated, in a supercell of 64 atoms whose images lie 10.3 Å apart. There, at one mean-value k-point, away from Γ, VASP relaxed 45 defect structures with PBEsol, and then, with r²SCAN, the best at each charge that the defect held. A relaxation stops, often at its first step in the second functional, once it is predicted to gain under 4 meV more in the first or 8 meV in the second, and that gain is counted. One that runs out of steps may have up to 50 meV left. The size correction (after Kumagai and Oba) uses a static permittivity of 5.7 to 8.7 by axis.", "The remaining notes are on the crystal's structure and ground state.", "The gap in r²SCAN is typically 20 to 30% too narrow, by our tests."], "caution": "Some of these results are doubtful; see the notes after them.", "structure": {"cell": {"a": 8.786, "c": 5.411}, "sites": [["Zn", "8d", 0.0464, 0.25, 0.125], ["C", "8d", 0.5685, 0.25, 0.125], ["N", "16e", 0.0723, 0.6912, 0.4202]], "relaxed_in": "r²SCAN", "starting_structure": "a measured one from the Crystallography Open Database"}, "values": {"stable_charges": null, "transition_levels": null, "formation_energy_with_fermi_level_at_valence_band_top_eV": null, "formation_energy_with_fermi_level_in_mid_gap_eV": null}, "ground_state": {"method": "r²SCAN", "program": "our DFT code", "energy_above_hull_meV_per_atom": 0, "magnetic_order": "none"}, "notes_on_the_results": {"notes": ["The band edges are HSE06's, by our DFT code, 4.9 eV apart. Aligned by the mean electrostatic potential, HSE06's valence-band top lies 0.58 eV below r²SCAN's, and its conduction-band bottom 0.44 eV above r²SCAN's, whose gap is 3.89 eV with the supercell's settings. Unless it is said below, a deep level stays put while those edges move, so its depth changes by that edge's shift.", "The defect's levels aren't settled, since at a charge of +4 the whole cell rearranged. Started from the same rearrangement, the perfect supercell gains nothing that matters in PBEsol, so the rearrangement is the defect's own, and reaches too far for this cell.", "The study goes on without counting those runs of the defect, so none of the numbers below is settled. That leaves no calculated state at a charge of +4, though one there may be stable. It may lie far lower, so any formation energy below may be far too high, and any charge beyond those that were calculated is a guess. As the Fermi level rises through the gap, the defect's charge goes from +2 to 0, then −1, then −2. (+2/0) isn't settled: at a charge of +1, its electron might trap itself in so polar a crystal, and no distortion that would trap it was calculated. Whatever that state's energy, the charges +2 and 0 cross 0.26 eV above the valence-band top and 4.64 eV below the conduction-band bottom. The charge of 0 may not be stable at all, since the state at a charge of +1 may lie lower. (0/−1) isn't settled: it comes out 1.01 eV above the valence-band top and 3.89 eV below the conduction-band bottom, but would move towards the trapped hole's level by as much as that one is too deep. The crossing (0/−2) doesn't depend on that, and lies 1.51 eV above the valence-band top. (−1/−2) lies 2.00 eV above the valence-band top and 2.90 eV below the conduction-band bottom: its hole traps itself on and around one N (one with 1 C and 2 Zn neighbours). That comes from the closed shell's own orbital, counted from the band edge, which avoids the self-interaction that spreads such a carrier. This level moves with that edge, so HSE06's shift is no part of its depth.", "At a charge of −2, its 4 nearest N (at first 1.98 to 2.03 Å away) move about 0.3 Å outwards. At a charge of 0, one N atom nearby moves 1.7 Å, into the empty site, and then has 1 N at 1.11 Å, while one other N atom moves 1.5 Å towards the site. At a charge of +2, one N atom nearby moves 2.3 Å, into the empty site, and then has 3 N at 1.42 to 1.51 Å. At a charge of −1 the defect has the trapped hole. 42% of its orbital is on one N, with 41% on another N nearby. The first N's bond to C, of 1.25 Å, shortens by 0.01 Å, and its 2 bonds to Zn, of 1.93 to 1.96 Å, lengthen by between 0.10 and 0.14 Å. At another N, the angle between its two bonds opens from 142° to 152°.", "Formation energy, not settled: 3.19 eV with the Fermi level in mid-gap (4.57 eV at the valence-band top and −1.71 eV at the conduction-band bottom), with a chemical potential, counted from the element at 0 K, of 0.00 eV for Zn, in equilibrium with elemental C and elemental Zn. By these energies the crystal can't form from N₂ at 1000 K and 1 bar (−1.03 eV for N), so the growth that needs the least of that gas is taken, whether or not it is the best. Where the energy is below zero, the defect would form until it had moved the Fermi level.", "At a charge of −1 the defect can capture an electron from the conduction-band bottom, which frees 2.90 eV. Its luminescence isn't settled, since its levels aren't, so these numbers are only for information. The atoms then move, by 2.3 amu^½ Å in mass-weighted distance, and give 0.60 eV to phonons, so the emission peaks at 2.30 eV. Of that relaxation, 0.25 eV is the correction for the cell's size, mostly for the ions' polarisation beyond it. The motion and its forces are only those within the cell. By the forces that set off that motion, the phonons' mean energy is 61 meV, and so the Huang–Rhys factor is 9.8. That makes the band 0.45 eV wide at half its height in the cold, and 0.49 eV at 300 K. The two states' parabolas cross 2.2 eV up, which is the classical barrier to capture without light. Any error in HSE06's gap passes into these energies.", "At a charge of +4, +2 and 0 at least one starting structure didn't settle, or rearranged the whole cell, and is left out. At a charge of 0 or above, the vacancy's holes can bond the anions around it in many ways. So further starting structures brought those anions together, or moved one towards the empty site. The most promising new structures, if any, were also relaxed in r²SCAN, and count where it finds them clearly lower. A still lower one isn't ruled out.", "These further numbers aren't settled. A state at a charge of +1 isn't counted, since this method can't put a further, loosely held hole on the same footing as the trapped first one. If it is counted, then by r²SCAN's own states, at +3, +2, +1, 0, −1 and −2, without the trapped one, (+2/+1) lies 0.15 eV inside the valence band, and (+1/0) lies 0.66 eV above the valence-band top.", "At a charge of +2 it has in effect become N on Zn's site beside a vacancy of N. No barrier to that change was calculated, so a plain vacancy may persist, with other levels. Only the nearest neighbours are listed, so longer bonds may be left out.", "The remaining notes are on the crystal's structure and ground state.", "Learned potentials relaxed some other structures of this formula and put them higher, and DFT didn't calculate them, so one may still be lower."]}, "run_times": {"this_property": ["Our DFT code, r²SCAN single point (16 atoms, 45 k-points): 4 s on 4 vCPUs (AMD EPYC).", "Our DFT code, HSE06 single point with band energies (16 atoms, 45 k-points, bands at 4 k-points): 52 s on 16 vCPUs (AMD EPYC).", "Our DFT code, r²SCAN single point with band energies (16 atoms, 6×6×6 k-mesh, bands at 4 k-points): 13 s on 4 vCPUs (AMD EPYC).", "Our DFT code, r²SCAN DFPT Γ-point phonons, permittivity and Born charges with their ground state (16 atoms, 45 k-points, further k-points of its own for the field's response): 22 s on 16 vCPUs (AMD EPYC).", "pydefect, finite-size charge corrections, 48 runs: 2 to 4 s each on 4 vCPUs, summing to 2.0 min.", "Its runs, timed or not, include those on the perfect crystal, and any on an element, but not those behind its hull of competing phases."]}}